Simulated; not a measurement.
{"formula": "Sc4Ni2In5", "space_group": "P2/m", "property": "electric field gradients and quadrupole couplings", "method": {"name": "r²SCAN", "program": "our DFT code", "known_error": "In our tests on 74 crystals, 83 quadrupole couplings of various elements lay typically 10% from the measured ones, and within 25% four times in five, though small ones can be far off."}, "notes": ["The gradients are for atoms at rest. Vzz is the tensor's principal value of largest size. A coupling is the size of eQVzz/h, for the isotope's tabulated quadrupole moment Q (Stone, IAEA, INDC(NDS)-0833, 2021). A site's number counts its element's sites in the structure's order.", "Spin–orbit coupling is left out, which can move the gradients at and beside In. In our tests it moved some heavy elements' by next to nothing, and Bi's in Bi₂Se₃ by over half.", "The gradient at Ni is less sure than the known error says. In our repeats of gradients over 0.3 × 10²¹ V/m² that passed our other checks, our DFT code's and VASP's sizes differed by over a quarter at 17 of 48 sites of Ni and 12 of 44 of Ir, against 4% of all others."], "caution": "Some of these results are doubtful; see the notes after them.", "values": {"sites": {"Sc1": {"Vzz_1e21_V_per_m2": 1.18, "asymmetry": 0.75, "isotope": "45Sc", "quadrupole_coupling_size_MHz": 6.3, "highest_NQR_line_MHz": 1.27}, "Sc2": {"Vzz_1e21_V_per_m2": 2.23, "asymmetry": 0.29, "isotope": "45Sc", "quadrupole_coupling_size_MHz": 11.9, "highest_NQR_line_MHz": 2.52}, "Ni": {"Vzz_1e21_V_per_m2": 5.73, "asymmetry": 0.51, "isotope": "61Ni", "quadrupole_coupling_size_MHz": 22.5, "highest_NQR_line_MHz": 11.7}, "In1": {"Vzz_1e21_V_per_m2": -15.2, "asymmetry": 0.37, "Vzz_axis": "at 59° to its shortest bond (to In)", "isotope": "115In", "quadrupole_coupling_size_MHz": 283, "highest_NQR_line_MHz": 46.6}, "In2": {"Vzz_1e21_V_per_m2": -11.3, "asymmetry": 0.05, "Vzz_axis": "at 15° to its shortest bond (to Ni)", "isotope": "115In", "quadrupole_coupling_size_MHz": 211, "highest_NQR_line_MHz": 35.1}, "In3": {"Vzz_1e21_V_per_m2": -11.5, "asymmetry": 0.29, "Vzz_axis": "towards a neighbouring Ni", "isotope": "115In", "quadrupole_coupling_size_MHz": 215, "highest_NQR_line_MHz": 35.5}}}, "structure": {"cell": {"a": 7.43, "b": 3.308, "c": 9.116, "beta": 94.74}, "sites": [["Sc", "2m", 0.2971, 0, 0.5623], ["Sc", "2m", 0.3144, 0, 0.1581], ["Ni", "2n", 0.4267, 0.5, 0.3681], ["In", "1b", 0, 0.5, 0], ["In", "2n", 0.0451, 0.5, 0.3343], ["In", "2n", 0.3455, 0.5, 0.8571]], "relaxed_in": "r²SCAN", "starting_structure": "a calculated one, made by putting other elements into a structure from the Materials Project or the Crystallography Open Database and relaxing it with the learned potential PET-OMat"}, "ground_state": {"method": "r²SCAN", "program": "our DFT code", "energy_above_hull_meV_per_atom": 10, "magnetic_order": "none"}, "notes_on_the_results": {"notes": ["By Löwdin's projections, In1's p orbital along the axis of Vzz holds 0.91 electrons, and the two across it 0.66 each on average; In2's p orbital along the axis of Vzz holds 0.94 electrons, and the two across it 0.73 each on average; In3's p orbital along the axis of Vzz holds 0.92 electrons, and the two across it 0.73 each on average. These counts move charge from anions to cations, so they compare only between sites with like neighbours, and to about 0.03 electron. In our tests such counts followed large changes of a gradient, but not always those of about 10%.", "At Sc1, Sc2 and Ni, a coarser mesh of k-points may change the gradient by up to a quarter, or by 0.04 × 10²¹ V/m² where it is small."]}, "run_times": {"this_property": ["Our DFT code, r²SCAN single point with electric field gradients, 2 runs (11 atoms): 16 s (400 k-points) and 31 s (840 k-points) on 16 vCPUs (AMD EPYC).", "Our DFT code, r²SCAN single point (11 atoms, 400 k-points): 21 s on 16 vCPUs (AMD EPYC).", "Together these used 18 vCPU-minutes."]}}